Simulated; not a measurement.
{"formula": "AgIrF6", "space_group": "C2/m", "property": "altermagnetism and spin splitting", "method": {"name": "r²SCAN", "program": "dft", "known_error": "Its classing of a given order agreed with a second analysis for all 137 antiferromagnets in our tests, so it is as sure as the calculated order and structure."}, "notes": ["The values leave out spin–orbit coupling.", "The remaining notes are on the crystal's structure and ground state.", "The magnetic orders were compared without spin–orbit coupling, which is strong on Ir, and can change which is lowest.", "r²SCAN can choose the wrong magnetic order, or give one to a crystal that really has none."], "caution": "The crystal's structure or ground state is in some doubt; see the notes after the results.", "values": {"is_altermagnet": false, "largest_spin_moment_within_a_sphere_μB": 0.83}, "structure": {"cell": {"a": 8.122, "b": 6.071, "c": 5.397, "beta": 115.39}, "sites": [["Ag", "2a", 0, 0, 0], ["Ir", "2d", 0, 0.5, 0.5], ["F", "4i", 0.2642, 0, 0.4788], ["F", "8j", 0.0803, 0.2794, 0.7806]], "relaxed_in": "r²SCAN", "starting_structure": "a calculated one from the Alexandria database"}, "ground_state": {"method": "r²SCAN", "program": "dft", "energy_above_hull_meV_per_atom": 12, "magnetic_order": "antiferromagnetic"}, "notes_on_the_results": {"notes": ["In the calculated order, spins are opposed in all of the Ir–Ir pairs at 5.07 Å and in all at 5.40 Å. The real crystal's pattern can be another.", "It isn't an altermagnet, since a translation takes one spin's atoms to the other's, which makes the two spins' bands the same at every k-point. None of the orders that were searched is one.", "The remaining notes are on the crystal's structure and ground state.", "The crystal lies 12 meV per atom above another structure of this formula, one from OQMD in space group R-3.", "Without a U, the gap in r²SCAN of a compound with moments on an open d shell can be several times too narrow."]}}